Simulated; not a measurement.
{"formula": "KNa2YSi6O15", "space_group": "Imma", "property": "doping limits", "method": {"name": "r²SCAN supercells of the charged native defects, at one k-point, corrected for their size, and set against HSE06's band edges", "program": "VASP 6.6.1, with our DFT code for the band edges and the permittivity, and pydefect 0.10.1 for the correction", "known_error": "Where two crystals' limits differed by 0.75 eV or more, the one with the lower value had reached the higher measured carrier density in 26 of 26 p-type pairs, mostly against three oxides, and 36 of 47 n-type ones, and in wide gaps the limits can be too hopeful by 0.7 eV or more."}, "notes": ["A limit is the Fermi level at which the first of these native defects costs nothing, and says nothing of whether a dopant dissolves or is shallow.", "The remaining notes are on the crystal's structure and ground state.", "The gap in r²SCAN is typically 20 to 30% too narrow, by our tests."], "caution": "Some of these results are doubtful; see the notes after them.", "values": {"host_band_gap_eV": 6.71, "p_type_limit_above_valence_band_eV": 1.74, "n_type_limit_below_conduction_band_eV": 0.61, "growth_for_these_limits": "the best for each doping", "are_only_lower_bounds": true}, "structure": {"cell": {"a": 8.567, "b": 14.973, "c": 10.611}, "sites": [["K", "4e", 0, 0.25, 0.1803], ["Na", "8g", 0.25, 0.508, 0.25], ["Y", "4a", 0, 0, 0], ["Si", "8h", 0, 0.15, 0.7154], ["Si", "16j", 0.1722, 0.1456, 0.4686], ["O", "4e", 0, 0.25, 0.7749], ["O", "8h", 0, 0.0724, 0.8163], ["O", "8h", 0, 0.1202, 0.408], ["O", "8i", 0.2043, 0.25, 0.429], ["O", "16j", 0.1526, 0.1391, 0.6218], ["O", "16j", 0.1906, 0.0862, 0.0847]], "relaxed_in": "r²SCAN", "starting_structure": "a calculated one from the Materials Project"}, "ground_state": {"method": "r²SCAN", "program": "our DFT code", "energy_above_hull_meV_per_atom": 0, "magnetic_order": "none"}, "notes_on_the_results": {"notes": ["The limits are from vacancies of K, Na, Y, Si and O; the vacancy of a whole Si₆O₁₅ ion; interstitial K, Na, Y, Si and O; the antisites O on K, O on Na, O on Y, O on Si, K on O, Na on O, Y on O, Y on K, Y on Na, Si on O, Si on Na, Si on Y, K on Y, Na on Y and Y on Si. Of the sites of O, only three were calculated. Net charges are in brackets, with any spin. With its electrons paired, each is taken at its usual charges, or, if it has none, at growing charges of both signs, up to one that is too great for it, and beyond 4 only as far as its ions' full charges lead. Unpaired electrons are tried where one of those states has a level for them. A listed state needn't be the defect's stable one anywhere in the gap, and at a high charge may include carriers that the host traps beside it. No molecular ion was calculated as an interstitial. The supercell has 100 atoms, and its images lie 10.1 Å apart. There, at one mean-value k-point, away from Γ, VASP relaxed 183 defect structures with PBEsol, and then, with r²SCAN, each defect's best at each charge that it held. A relaxation stops, often at its first step in the second functional, once it is predicted to gain under 4 meV more in the first or 8 meV in the second, and that gain is counted. One that runs out of steps may have up to 50 meV left. The size correction (after Kumagai and Oba) uses a static permittivity of 5.8 to 7.6 by axis.", "Aligned by the mean electrostatic potential, HSE06's valence-band top lies 0.84 eV below r²SCAN's, and its conduction-band bottom 0.28 eV above r²SCAN's, whose gap is 5.60 eV with the supercell's settings. The chemical potentials are bounded by the crystal's competing phases, calculated in our DFT code with r²SCAN at 0 K, and by O₂ at 1000 K and 1 bar, with free energies from CODATA and the NIST-JANAF tables. Any lower form of its own formula is ignored.", "p-type limit: 1.74 eV, counted from the valence-band top into the gap. With the Fermi level there, Y on Na (2+) and interstitial Na (+) cost nothing. This is in the growth that favours p-type doping most, with chemical potentials, counted from the elements at 0 K, of −2.81 eV for K, −2.81 eV for Na, −9.03 eV for Y, −6.86 eV for Si and −1.10 eV for O, in equilibrium with O₂ gas at 1000 K and 1 bar, solid SiO₂ from the Materials Project and solid K₂Si₇O₁₅ (structure by analogy). The limit depends on how stable solid K₂Si₇O₁₅ really is, for which only a predicted structure was used.", "In that growth, with the Fermi level at the valence-band top, the formation energies, in the order in which the donors would pin it, are −3.47 eV for Y on Na (2+), −1.74 eV for interstitial Na (+), −1.68 eV for interstitial K (+), −3.46 eV for K on O (3+), −3.18 eV for Na on O (3+), −1.98 eV for the O vacancy (2+), −2.61 eV for Si on Na (3+), −2.03 eV for interstitial Y (3+), −3.89 eV for the Si₆O₁₅ vacancy (6+), −0.80 eV for Y on K (2+), −1.56 eV for Y on O (5+), −0.80 eV for the Si₆O₁₅ vacancy (5+, spin 1/2), −0.24 eV for interstitial Si (4+), 1.15 eV for Y on O (4+, spin 1/2), 0.62 eV for Si on Y (+), 1.93 eV for interstitial Si (3+, spin 1/2), 1.31 eV for Si on Na (2+, spin 1/2), 3.80 eV for Si on O (4+), 1.94 eV for Na on O (2+, spin 1/2), 3.09 eV for Y on O (3+), 2.33 eV for interstitial Y (2+, spin 1/2), 2.65 eV for K on O (2+, spin 1/2), 5.18 eV for Si on O (3+, spin 1/2), 2.15 eV for Y on Na (+, spin 1/2), 3.06 eV for Na on O (+), 7.24 eV for Si on O (2+), 7.27 eV for Y on O (2+, spin 1/2), 3.89 eV for Y on K (+, spin 1/2), 3.91 eV for K on O (+), 3.99 eV for O on Na (+), 5.15 eV for O on K (+, spin 1), 6.49 eV for O on Si (+, spin 3/2), 11.04 eV for Y on O (+) and 11.85 eV for Si on O (+, spin 1/2). For Si on O (6+) there is only a rough estimate from PBEsol, by which it would pin the Fermi level later. Y on Na (2+) has 6 O at 2.20 to 2.41 Å, where Na had 6 O at 2.31 to 2.53 Å.", "n-type limit: 0.61 eV, counted from the conduction-band bottom into the gap. With the Fermi level there, the K vacancy (−) costs nothing. This is in the growth that favours n-type doping most, with chemical potentials, counted from the elements at 0 K, of −0.79 eV for K, −0.71 eV for Na, −3.40 eV for Y, 0.00 eV for Si and −4.63 eV for O, in equilibrium with elemental Si, solid Na₂SiO₃ from the Materials Project, solid KNaSi₂O₅ from the Materials Project and solid K₃YSi₂O₇ (structure by analogy). The limit depends on how stable solid K₃YSi₂O₇ really is, for which only a predicted structure was used.", "In that growth, with the Fermi level at the conduction-band bottom, the formation energies, in the order in which the acceptors would pin it, are −0.61 eV for the K vacancy (−), −0.48 eV for the Na vacancy (−), −0.87 eV for Na on Y (2−), −0.05 eV for interstitial O (2−), 0.17 eV for K on Y (2−), 0.72 eV for O on K (3−), 0.70 eV for Si on O (2−), 1.28 eV for O on Na (3−), 1.84 eV for the Y vacancy (3−), 2.86 eV for the Si vacancy (4−), 6.09 eV for O on Si (6−), 4.67 eV for O on Y (4−, spin 1/2), 1.34 eV for Y on Si (−), 4.11 eV for the Si vacancy (3−, spin 1/2), 6.86 eV for O on Si (5−, spin 1/2), 2.76 eV for O on K (2−, spin 1/2), 2.78 eV for O on Na (2−, spin 1/2), 1.43 eV for Si on O (−, spin 1/2), 7.15 eV for O on Si (4−), 7.42 eV for O on Y (3−), 5.45 eV for the Y vacancy (2−, spin 1/2), 8.19 eV for Y on O (3−), 8.47 eV for O on Si (3−, spin 1/2), 2.87 eV for Na on O (−), 3.30 eV for interstitial O (−, spin 1/2), 3.68 eV for Na on Y (−, spin 1/2), 7.45 eV for Y on O (2−, spin 1/2), 3.93 eV for K on O (−), 4.78 eV for K on Y (−, spin 1/2), 10.67 eV for O on Y (2−, spin 1/2), 10.74 eV for O on Si (2−), 5.52 eV for O on Na (−), 6.08 eV for O on K (−), 7.36 eV for Y on O (−), 13.86 eV for O on Si (−, spin 1/2) and 14.27 eV for O on Y (−). Where a defect costs more at a greater charge, by these energies it never takes that charge with the Fermi level in the gap. For O on Y (5−) and a lower form of Y on O (3−) there is only a rough estimate from PBEsol, by which each would pin the Fermi level later. Around the K vacancy (−), its 10 nearest O (at first 2.79 to 3.17 Å away) move about 0.05 Å outwards.", "HSE06 often falls short in a gap this wide. DD-RSH-CAM, a hybrid whose exact exchange follows the crystal's screening in r²SCAN, puts the band edges 9.6 eV apart, by our DFT code and without spin–orbit coupling. In oxides that is often 0.5 eV or more too wide. With its edges in place of HSE06's, the same defects would give a p-type limit of 3.80 eV and an n-type limit of 1.44 eV. That can't be trusted across so large a difference, but the limits from HSE06 are probably too hopeful.", "O on K (3+), O on K (2+), O on Na (3+), O on Na (2+), O on Y (3+), O on Y (2+) and O on Si (2+) are left out, since each doesn't hold that charge here, and takes electrons from the valence band or from distant atoms. K on O (3−), K on O (2−), Na on O (3−), Na on O (2−), Si on O (4−) and Si on O (3−) are left out, since each doesn't hold that charge here, and gives electrons to the conduction band or to distant atoms. O on Y (+) is left out, since it gave no energy, so a limit may in truth lie deeper in the gap. Whether a defect holds a charge was tested only in PBEsol or r²SCAN, so a state that is left out might be held with the Fermi level between r²SCAN's band edge and HSE06's. One of the runs for each of O on Si (2+), O on K (3−), O on Y (−) and O on Y (5−) gave no usable energy, so a cheaper form may have been missed."]}, "run_times": {"this_property": ["Our DFT code, r²SCAN single point (50 atoms, 16 k-points): 23 s on 4 vCPUs (AMD EPYC).", "Our DFT code, HSE06 single point with band energies (50 atoms, 16 k-points, bands at 2 k-points): 3.1 min on 32 vCPUs (AMD EPYC).", "Our DFT code, r²SCAN single point with band energies (50 atoms, 36 k-points, bands at 4 k-points): 26 s on 16 vCPUs (AMD EPYC).", "Our DFT code, r²SCAN DFPT Γ-point phonons, permittivity and Born charges with their ground state (50 atoms, 16 k-points, further k-points of its own for the field's response): 2.2 min on 16 vCPUs (AMD EPYC).", "pydefect, finite-size charge corrections, 250 runs: 2 to 4 s each on 4 vCPUs, summing to 12 min.", "Our DFT code, r²SCAN DFPT permittivity and Born charges with their ground state (50 atoms, 16 k-points, further k-points of its own for the field's response): 48 s on 16 vCPUs (Intel Xeon).", "Our DFT code, RPA@r²SCAN dielectric matrix at one q-point with its ground state (50 atoms, 1 k-point, 2,839 empty bands, 100 eV screening cutoff): 2.4 min on 16 vCPUs (Intel Xeon).", "Our DFT code, DD-RSH-CAM single point (50 atoms, 16 k-points): 98 s on 32 vCPUs (AMD EPYC).", "Our DFT code, DD-RSH-CAM's screened stand-in single point with band energies (50 atoms, 16 k-points, bands at 2 k-points): 4.2 min on 32 vCPUs (Intel Xeon).", "Its runs, timed or not, include those on the perfect crystal, and any on an element, but not those behind its hull of competing phases."]}}